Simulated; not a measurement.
{"formula": "Li4PtTiO6", "space_group": "C2", "property": "spin–orbit splittings at the band edges", "method": {"name": "r²SCAN with spin–orbit coupling", "program": "dft", "known_error": "In our tests on 11 semiconductors with no atom heavier than tellurium, r²SCAN's split-off energies were typically 5% under the measured ones (in Carrier and Wei, arXiv:cond-mat/0403409), while its gaps are usually too narrow, and its spin splittings have had only one test against measurement (Sakano et al., arXiv:1205.3005)."}, "notes": ["The bands, and so the gap, were made self-consistent with spin–orbit coupling, with no atom moved.", "Coordinates of k are in the reciprocal axes of the conventional cell.", "The remaining notes are on the crystal's structure and ground state.", "In our tests on compounds of Rh, Ir, Pd, Pt or Au with oxygen or a halogen, the gap in r²SCAN was typically 30 to 50% narrower than HSE06's, which may itself be too wide."], "structure": {"cell": {"a": 5.071, "b": 8.776, "c": 5.113, "beta": 109.34}, "sites": [["Li", "2a", 0, 0, 0], ["Li", "2a", 0, 0.319, 0], ["Li", "2a", 0, 0.6524, 0], ["Li", "2b", 0, 0.1582, 0.5], ["Pt", "2b", 0, 0.4911, 0.5], ["Ti", "2b", 0, 0.825, 0.5], ["O", "4c", 0.2307, 0.662, 0.7358], ["O", "4c", 0.2421, 0.8295, 0.2679], ["O", "4c", 0.2455, 0.9815, 0.7336]], "relaxed_in": "r²SCAN", "starting_structure": "a calculated one from the Open Quantum Materials Database"}, "values": {"r²SCAN_gap_without_the_coupling_eV": 2.63, "r²SCAN_gap_with_the_coupling_eV": 2.55, "valence_top_at": "near k = (0.21, 1, −0.08)", "conduction_bottom_at": "near k = (0.19, 0.7, −0.42)", "valence_spin_splitting_meV": 150, "conduction_spin_splitting_meV": 61}, "ground_state": {"method": "r²SCAN", "program": "dft", "energy_above_hull_meV_per_atom": 15, "magnetic_order": "none"}, "notes_on_the_results": {"notes": ["Without the coupling, the valence edge at the zone-boundary point k = (0, 1, 0) has three levels within 828 meV. With it, the second pair of levels there lies 599 meV lower than the first, and the third 1.05 eV lower. The closest fit to one threefold level has a split-off energy of 505 meV. That doesn't count as a value, since levels so far apart may be unrelated, and fit by chance.", "Without the coupling, the conduction edge isn't a threefold level that lies clear of the other bands, so it gets no split-off energy.", "Spins at the valence edge: the band's two branches lie 155 meV apart, with their spins roughly along [1 0 3]. The edge is a valley away from the k-points at which time reversal makes them meet, so it has no linear coefficient. Of such points the band comes nearest to the edge at the zone-boundary point k = (0, 1, 0), 31 meV lower, near which its branches part by 2αk, with α of 0.27 eV Å along [2 0 −1], 0.13 roughly along [2 0 3], and next to nothing at right angles to both.", "Spins at the conduction edge: the band's two branches lie 61 meV apart. The edge is a valley away from the k-points at which time reversal makes them meet, so it has no linear coefficient. Of such points the band comes nearest to the edge at the zone-boundary point k = (0, 1, 0.5), 68 meV higher, near which its branches part by 2αk, with α of 0.23 eV Å roughly along [1 0 1] and next to nothing across it."]}, "run_times": {"this_property": ["r²SCAN+SOC single point with band energies (12 atoms, 84 k-points, with a search for the band edges over many further k-points): 32 s on 16 vCPUs (Intel Xeon)."]}}